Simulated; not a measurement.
{"formula": "KNa(OH)2", "space_group": "I4/mcm", "property": "Bader charges", "method": {"name": "r²SCAN, with Bader's analysis of the density", "program": "our DFT code", "known_error": "In our tests on over 100 crystals, our DFT code's and VASP's mean charges of an element differed by 0.01 e in the median, and by about 0.3 e at most, in perchlorates, where our DFT code's match a calculation with all the electrons."}, "notes": ["A Bader charge is not an oxidation state: in a salt it's usually smaller, and in an alloy it also counts how the atoms share the space.", "Our own script averages the atoms' charges, and gives any maximum of the density on a bond between two like atoms of a non-metal or metalloid to those atoms.", "The remaining notes are on the crystal's structure and ground state.", "The gap in r²SCAN is typically 20 to 30% too narrow, by our tests."], "values": {"mean_charges_e": {"K": 0.83, "Na": 0.87, "O": -1.36, "H": 0.5}, "mean_basin_volumes_Å3": {"K": 18.6, "Na": 8.5, "O": 18.8, "H": 3.1}}, "structure": {"cell": {"a": 6.558, "c": 6.59}, "sites": [["K", "4a", 0, 0, 0.25], ["Na", "4b", 0, 0.5, 0.25], ["O", "8h", 0.168, 0.668, 0], ["H", "8h", 0.2717, 0.7717, 0]], "relaxed_in": "r²SCAN", "starting_structure": "a calculated one, made by putting other elements into a structure from the Materials Project or the Crystallography Open Database and relaxing it with the learned potential PET-OMat"}, "ground_state": {"method": "r²SCAN", "program": "our DFT code", "energy_above_hull_meV_per_atom": 15, "magnetic_order": "none"}, "run_times": {"this_property": ["Our DFT code, r²SCAN single point with Bader charges (12 atoms, 256 k-points): 9 s on 4 vCPUs (Intel Xeon)."]}}